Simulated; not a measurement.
{"formula": "LaTa2Fe3", "space_group": "P4/mmm", "property": "magnetic ground state among collinear orders", "method": {"name": "r²SCAN", "program": "dft", "known_error": "On metals of V to Ni other than oxides and halides in our tests, it told rightly whether a magnet has a net moment or is an antiferromagnet in 82 of 96, made strong magnets' net moments 14% too large on average, and gave moments to 13 of 22 that have no magnetic order. Its competing phases and elements may have used any of our builds. Put on one zero, their energies agreed within 0.13 meV per atom in nine of ten, but about one magnetic run in fifty ended in another state."}, "notes": ["The moments are spins alone, and a site's is that within a sphere whose radius is about 0.4 of its atom's shortest bond.", "A label such as Fe1 counts that element's sites, in the structure's order.", "The values with spin–orbit coupling rest on a further run, with no atom moved and the spins started along c. All the others leave it out.", "Moments that are too large can reverse the polarisation's sign, as they do in iron.", "r²SCAN puts the magnetic metals Cr, Fe and Co too low in energy beside many of their compounds, so one that has been made can seem unstable, most of all where that element is among its competing phases.", "In our tests r²SCAN made most magnetic metals' net moments too large, a few by over half. A weak moment can be several times too large, and even a large one may not be real."], "caution": "Some of these results are doubtful; see the notes after them.", "structure": {"cell": {"a": 3.133, "c": 10.148}, "sites": [["La", "1a", 0, 0, 0], ["Ta", "2g", 0, 0, 0.3493], ["Fe", "1d", 0.5, 0.5, 0.5], ["Fe", "2h", 0.5, 0.5, 0.2201]], "relaxed_in": "r²SCAN", "starting_structure": "a guess, made by putting other elements into a known structure and scaling its cell"}, "values": {"magnetic_order": "ferrimagnetic", "kind_of_order_is_decided_in_this_method": true, "net_moment_μB_per_formula_unit": 1.53, "magnetisation_T": 0.18, "site_moments_μB": {"La": -0.16, "Ta": -0.1, "Fe1": -1.6, "Fe2": 1.84}, "spin_polarisation_at_fermi_level_percent": -30, "with_spin_orbit": {"sizes_of_spin_moments_μB": {"La": 0.16, "Fe": {"from": 1.62, "to": 1.92}}, "net_spin_moment_μB_per_formula_unit": 1.67}, "without_it_on_the_same_k_points": {"sizes_of_spin_moments_μB": {"La": 0.16, "Fe": {"from": 1.6, "to": 1.9}}, "net_spin_moment_μB_per_formula_unit": 1.66}, "list_of_orders": [{"order": "the ground state's order (spins opposed in all of the Fe1–Fe2 pairs at 2.83 Å, none of the Fe1–Fe1 pairs at 3.16 Å and none of the Fe2–Fe2 pairs at 4.53 Å)", "energy_meV_per_magnetic_atom": -39}, {"order": "spins opposed in half of the Fe1–Fe2 pairs at 2.83 Å, none of the Fe1–Fe1 pairs at 3.16 Å and none of the Fe2–Fe2 pairs at 4.53 Å", "energy_meV_per_magnetic_atom": -12.0}, {"order": "parallel spins on Fe1 and Fe2 with Ta opposed", "energy_meV_per_magnetic_atom": 0}]}, "ground_state": {"method": "r²SCAN", "program": "dft", "energy_above_hull_meV_per_atom": 225}, "notes_on_the_results": {"notes": ["By their coarse meshes of k-points, the list's energies can be several meV off.", "The polarisation is averaged over about 0.1 eV, and is negative since it favours the minority spin.", "Spins are opposed in all of the Fe1–Fe2 pairs at 2.84 Å and in none of the Fe1–Fe1 pairs at 3.13 Å.", "This is the lowest state found from 21 collinear starts. The list's distances and energies, per Fe, are from rougher runs with fewer k-points, on the structure relaxed from parallel spins. With the two compared states relaxed and with the full k-points, this state lies 44 meV per Fe below the state whose large Fe spins are parallel. The list leaves out further states, from +3.7 up."]}}